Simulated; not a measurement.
{"formula": "Sr2Pt2Ge", "space_group": "C2/c", "property": "electric field gradients and quadrupole couplings", "method": {"name": "r²SCAN", "program": "dft", "known_error": "These runs use's own PAW data, which differ from the ground state's."}, "notes": ["The gradients are for atoms at rest. Vzz is the tensor's principal value of largest size. A coupling is the size of eQVzz/h, for the isotope's tabulated quadrupole moment Q (Stone, IAEA, INDC(NDS)-0833, 2021).", "Spin–orbit coupling is left out, which can move the gradients at and beside Pt. In our tests it moved some heavy elements' by next to nothing, and Bi's in Bi₂Se₃ by over half.", "We haven't compared a gradient at Pt with measurement, so the known error doesn't cover it."], "caution": "Some of these results are doubtful; see the notes after them.", "structure": {"cell": {"a": 9.858, "b": 5.913, "c": 8.208, "beta": 101.79}, "sites": [["Sr", "8f", 0.1524, 0.1281, 0.1519], ["Pt", "8f", 0.126, 0.3701, 0.5013], ["Ge", "4e", 0, 0.6046, 0.25]], "relaxed_in": "r²SCAN", "starting_structure": "a calculated one, made by putting other elements into a structure from the Materials Project or the Crystallography Open Database and relaxing it with the learned potential PET-OMat"}, "values": {"sites": {"Sr": {"Vzz_1e21_V_per_m2": 8.29, "asymmetry": 0.91, "isotope": "87Sr", "quadrupole_coupling_size_MHz": 61.2, "highest_NQR_line_MHz": 9.48}, "Pt": {"Vzz_1e21_V_per_m2": 37.9, "asymmetry": 0.55, "Vzz_axis": "at 87° to its shortest bond (to Ge)"}, "Ge": {"Vzz_1e21_V_per_m2": -2.11, "asymmetry": 0.43, "isotope": "73Ge", "quadrupole_coupling_size_MHz": 9.98, "highest_NQR_line_MHz": 1.64}}}, "ground_state": {"method": "r²SCAN", "program": "dft", "energy_above_hull_meV_per_atom": 31, "magnetic_order": "none"}, "notes_on_the_results": {"notes": ["By Löwdin's projections in the DFT code, Pt's d orbitals hold 9.05 electrons, and dxy + dx²−y² − (dxz + dyz)/2 − dz² is −0.16, with z along the axis of Vzz. These counts move charge from anions to cations, so they compare only between sites with like neighbours, and to about 0.03 electron. A positive imbalance makes Vzz more positive, but uneven p orbitals, which aren't counted, often outweigh it.", "The gradient at Pt is what is left of large parts that cancel.", "At Sr and Ge, a coarser mesh of k-points may change the gradient by up to a quarter, or by 0.04 × 10²¹ V/m² where it is small.", "Where the asymmetry is near 1, Vzz's sign and axis say little.", "The remaining notes are on the crystal's structure and ground state.", "Another structure of this formula, one built by analogy with a form of Ca₂Pd₂Ge, in space group Fdd2, lies 13 meV per atom below the crystal."]}, "run_times": {"this_property": ["r²SCAN single point with electric field gradients (10 atoms, 1,680 k-points): 42 s on 16 vCPUs (Intel Xeon).", "r²SCAN single point with electric field gradients on a coarser k-mesh as a check (10 atoms, 810 k-points): 84 s on 4 vCPUs (Intel Xeon).", "r²SCAN single point (10 atoms, 405 k-points): 18 s on 16 vCPUs (AMD EPYC).", "Together these used 22 vCPU-minutes."]}}